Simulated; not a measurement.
{"formula": "Cu3(AsO4)2", "space_group": "P2_1/c", "property": "electric field gradients and quadrupole couplings", "method": {"name": "r²SCAN+U (U = 3 eV on Cu)", "program": "dft", "known_error": "In our tests on 74 crystals, none a known magnet or with a U, 83 quadrupole couplings lay typically 10% from the measured ones, but small ones can be far off, and in four salts with nearly degenerate d orbitals Fe's Mössbauer splittings were mostly 1.6 to 3 times too large."}, "notes": ["The gradients are for atoms at rest. Vzz is the tensor's principal value of largest size. A coupling is the size of eQVzz/h, for the isotope's tabulated quadrupole moment Q (Stone, IAEA, INDC(NDS)-0833, 2021). A site's number counts its element's sites in the structure's order.", "The gradients are those of the magnetic state, whose order, uneven filling of the orbitals or slight distortion can give a site a gradient or an asymmetry that the structure's symmetry forbids. Where it makes a site's atoms differ, the largest is given. An NQR line leaves out the hyperfine field of that order, which would split it.", "The remaining notes are on the crystal's structure and ground state.", "In our tests on ten oxides and oxychlorides of divalent Cu, the gap in r²SCAN with a U missed measured ones by 0.4 eV on average, and was from 1.0 too narrow to 0.4 too wide.", "r²SCAN+U can choose the wrong magnetic order, or give one to a crystal that really has none."], "caution": "Some of these results are doubtful; see the notes after them.", "values": {"sites": {"Cu1": {"Vzz_1e21_V_per_m2": -11.7, "asymmetry": 0.07, "Vzz_axis": "at 87° to its shortest bond (to O)", "isotope": "63Cu", "quadrupole_coupling_size_MHz": 62.1, "highest_NQR_line_MHz": 31.1}, "Cu2": {"Vzz_1e21_V_per_m2": 19.1, "asymmetry": 0.94, "Vzz_axis": "towards a neighbouring O", "isotope": "63Cu", "quadrupole_coupling_size_MHz": 102, "highest_NQR_line_MHz": 57.8}, "As": {"Vzz_1e21_V_per_m2": -5.92, "asymmetry": 0.81, "isotope": "75As", "quadrupole_coupling_size_MHz": 44.5, "highest_NQR_line_MHz": 24.6}, "O1": {"Vzz_1e21_V_per_m2": 13.7, "asymmetry": 0.43, "isotope": "17O", "quadrupole_coupling_size_MHz": 8.45, "highest_NQR_line_MHz": 2.45}, "O2": {"Vzz_1e21_V_per_m2": -11.9, "asymmetry": 0.95, "isotope": "17O", "quadrupole_coupling_size_MHz": 7.35, "highest_NQR_line_MHz": 1.96}, "O3": {"Vzz_1e21_V_per_m2": 13.2, "asymmetry": 0.63, "isotope": "17O", "quadrupole_coupling_size_MHz": 8.2, "highest_NQR_line_MHz": 2.31}, "O4": {"Vzz_1e21_V_per_m2": 12.2, "asymmetry": 0.78, "isotope": "17O", "quadrupole_coupling_size_MHz": 7.57, "highest_NQR_line_MHz": 2.08}}}, "structure": {"cell": {"a": 5.402, "b": 11.613, "c": 5.093, "beta": 111.65}, "sites": [["Cu", "2a", 0, 0, 0], ["Cu", "4e", 0.3594, 0.1628, 0.746], ["As", "4e", 0.2366, 0.6154, 0.1083], ["O", "4e", 0.0394, 0.1853, 0.4083], ["O", "4e", 0.2315, 0.0096, 0.7887], ["O", "4e", 0.2806, 0.5829, 0.8042], ["O", "4e", 0.4897, 0.1872, 0.1735]], "relaxed_in": "r²SCAN+U (U = 3 eV on Cu)", "starting_structure": "a measured one from the Crystallography Open Database"}, "ground_state": {"method": "r²SCAN+U", "program": "dft", "energy_above_hull_meV_per_atom": 0, "magnetic_order": "antiferromagnetic"}, "notes_on_the_results": {"notes": ["By Löwdin's projections, Cu1's d orbitals hold 9.25 electrons, and dxy + dx²−y² − (dxz + dyz)/2 − dz² is −0.66, with z along the axis of Vzz; Cu2's d orbitals hold 9.23 electrons, and dxy + dx²−y² − (dxz + dyz)/2 − dz² is +0.58, with z along the axis of Vzz. These counts move charge from anions to cations, so they compare only between sites with like neighbours, and to about 0.03 electron. A positive imbalance makes Vzz more positive, but uneven p orbitals, which aren't counted, often outweigh it.", "Where the asymmetry is near 1, Vzz's sign and axis say little.", "The remaining notes are on the crystal's structure and ground state.", "The electrons with a U may settle in several states, and this is the lowest that a search found in this cell."]}, "run_times": {"this_property": ["r²SCAN+U single point with electric field gradients (26 atoms, 140 k-points, spin-polarised): 60 s on 16 vCPUs (AMD EPYC).", "r²SCAN+U single point (26 atoms, 140 k-points, spin-polarised): 68 s on 16 vCPUs (AMD EPYC).", "Together these used 34 vCPU-minutes."]}}